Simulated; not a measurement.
{"formula": "Cu2AgZn2Ga2", "space_group": "C2/m", "property": "plasma frequency and Fermi velocity", "method": {"name": "r²SCAN", "program": "The DFT code and BoltzTraP2 26.3.1", "known_error": "In our tests on 28 metals, its plasma frequencies missed the measured ones by 13% in the median and were mostly too high, most of all in the magnets Fe and FeSn, at 1.7 and 2.6 times the measured."}, "notes": ["BoltzTraP2 interpolated the bands from 4163 irreducible k-points. The sums over the Fermi surface are at 300 K, without spin–orbit coupling. The plasma frequency is Drude's, unscreened. All electrons are taken to have one mean free path λ, which isn't calculated. Correlations that make electrons heavier are left out."], "caution": "The crystal's structure or ground state is in some doubt; see the notes after the results.", "structure": {"cell": {"a": 8.804, "b": 3.284, "c": 6.967, "beta": 91.05}, "sites": [["Cu", "4i", 0.1514, 0, 0.4318], ["Ag", "2a", 0, 0, 0], ["Zn", "4i", 0.4427, 0, 0.3201], ["Ga", "4i", 0.2751, 0, 0.8319]], "relaxed_in": "r²SCAN", "starting_structure": "a calculated one from the Alexandria database"}, "values": {"plasma_frequency_eV": 7.72, "rms_fermi_velocity_1e5_m_per_s": 11.4, "resistivity_times_mean_free_path_1e-16_ohm_m2": 9.77, "lowest_plasma_frequency_eV": 5.79, "highest_plasma_frequency_eV": 8.73, "resistivity_times_mean_free_path_along_best_axis_1e-16_ohm_m2": 7.95, "resistivity_times_mean_free_path_along_worst_axis_1e-16_ohm_m2": 16.0}, "ground_state": {"method": "r²SCAN", "program": "dft", "energy_above_hull_meV_per_atom": 106, "magnetic_order": "none"}, "notes_on_the_results": {"notes": ["The plasma frequency is 8.73 eV along b, 8.31 at 4° from the normal to the ab plane and 5.79 at 4° from a, with a root mean square of 7.72. On their own k-mesh, these sums have 0.25 states per eV and atom at the Fermi level.", "The resistivity times λ is 7.95 × 10⁻¹⁶ Ω m² along b, 8.42 at 5° from the normal to the ab plane and 16.0 at 5° from a, with a harmonic mean of 9.77.", "The remaining notes are on the crystal's structure and ground state.", "The crystal's relaxation moved far from the starting structure."]}, "run_times": {"this_property": ["r²SCAN single point with band energies, 9 runs (7 atoms, 432 k-points): from 9 s (bands at 320 k-points) to 23 s (bands at 1,436 k-points) on 16 vCPUs, summing to 1.9 min.", "BoltzTraP2, band interpolation and Boltzmann transport, 3 runs (7 atoms, 5 bands): from 14 s (216 irreducible k-points) to 18 s (1,436 irreducible k-points) on 4 vCPUs (AMD EPYC), summing to 48 s.", "BoltzTraP2, band interpolation and Boltzmann transport (7 atoms, 5 bands, 4,163 irreducible k-points): 45 s on 32 vCPUs (AMD EPYC).", "Together these used 58 vCPU-minutes."]}}